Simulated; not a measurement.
{"formula": "Au2PdAl", "space_group": "P4/mmm", "property": "plasma frequency and Fermi velocity", "method": {"name": "r²SCAN", "program": "The DFT code and BoltzTraP2 26.3.1", "known_error": "In our tests on 28 metals, its plasma frequencies missed the measured ones by 13% in the median and were mostly too high, most of all in the magnets Fe and FeSn, at 1.7 and 2.6 times the measured."}, "notes": ["BoltzTraP2 interpolated the bands from 294 irreducible k-points. The sums over the Fermi surface are at 300 K, without spin–orbit coupling. The plasma frequency is Drude's, unscreened. All electrons are taken to have one mean free path λ, which isn't calculated. Correlations that make electrons heavier are left out."], "structure": {"cell": {"a": 3.997, "c": 3.982}, "sites": [["Au", "2e", 0, 0.5, 0.5], ["Pd", "1a", 0, 0, 0], ["Al", "1c", 0.5, 0.5, 0]], "relaxed_in": "r²SCAN", "starting_structure": "a calculated one from the Alexandria database"}, "values": {"plasma_frequency_eV": 6.53, "rms_fermi_velocity_1e5_m_per_s": 7.32, "resistivity_times_mean_free_path_1e-16_ohm_m2": 9.54, "lowest_plasma_frequency_eV": 5.42, "highest_plasma_frequency_eV": 7.02, "resistivity_times_mean_free_path_along_best_axis_1e-16_ohm_m2": 9.02, "resistivity_times_mean_free_path_along_worst_axis_1e-16_ohm_m2": 10.8}, "ground_state": {"method": "r²SCAN", "program": "dft", "energy_above_hull_meV_per_atom": 76, "magnetic_order": "none"}, "notes_on_the_results": {"notes": ["The plasma frequency is 7.02 eV in the ab plane and 5.42 along c, with a root mean square of 6.53. On their own k-mesh, these sums have 0.48 states per eV and atom at the Fermi level.", "The resistivity times λ is 9.02 × 10⁻¹⁶ Ω m² in the ab plane and 10.8 along c, with a harmonic mean of 9.54.", "The remaining notes are on the crystal's structure and ground state.", "Another structure of this formula, one from Alexandria in space group Fmmm, lies 38 meV per atom below the crystal."]}, "run_times": {"this_property": ["r²SCAN single point with band energies, 3 runs (4 atoms, 686 k-points): from 11 s (bands at 115 k-points) to 27 s (bands at 320 k-points) on 4 vCPUs (Intel Xeon), summing to 51 s.", "BoltzTraP2, band interpolation and Boltzmann transport, 2 runs (4 atoms, 2 bands): 6 s (115 irreducible k-points) and 6 s (294 irreducible k-points) on 4 vCPUs (AMD EPYC).", "Together these used 4.2 vCPU-minutes."]}}